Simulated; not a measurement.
{"title": "On fluorinated monoclinic ZrO₂(-111), with 18.0 F per nm², one Zr atom takes 1 OiPr in exchange for the surface's halide", "sort": "ligand exchange", "process": "A model of a step in thermal atomic layer etching. Materials and reagents are varied systematically, so this pair needn't be a known or workable etch.", "surface": "fluorinated monoclinic ZrO₂(-111), with 18.0 F per nm². The reacting atom is one of the top Zr atoms, chosen for its bonds to F. As prepared it has 5 F and 3 O as neighbours, of which 1 F is terminal. But the starting surface here is a rebuilt form that a search found, 0.85 eV below the prepared one in r²SCAN+rVV10, in which the Zr atom has already come out onto the surface, 6.4 Å from its site, and has 6 F as neighbours. An O and an F have also traded sites 8 Å from that atom, which gives 0.2 eV of that gain.", "notation": "Each energy is that of its equation's right side less the left, so it's negative where energy is released. What isn't in square brackets is a gas. OiPr is isopropoxide.", "series": [{"series": "On fluorides and fluorinated surfaces, a metal atom takes 1 OiPr in exchange for the surface's halide", "what_changes": "the surface", "here": "fluorinated monoclinic ZrO₂(-111), with 18.0 F per nm²"}, {"series": "On fluorinated monoclinic ZrO₂(-111), with 18.0 F per nm², one Zr atom takes 1 of an anionic ligand in exchange for the surface's halide", "what_changes": "the ligand", "here": "OiPr"}, {"series": "On fluorinated monoclinic ZrO₂(-111), with 18.0 F per nm², one Zr atom takes one OiPr after another", "what_changes": "their number", "here": 1}], "method": {"slab": "The slab was cut from the bulk crystal, with 3 trilayers, of which the lowest is held. Some of the top layer's O were each exchanged for two F, at places that were sought with the learned potential PET-MAD and ranked in r²SCAN+rVV10. That layer is an oxyfluoride, with about a quarter of the F below the surface. Its back has the same ending, which is held too. For this record DFT relaxed all but the 48 held atoms of the slab's 132 (Zr₃₆O₄₈F₄₈), in a periodic cell of 11.97 by 12.18 Å at 114° (1.33 nm²) that is 30 Å high.", "dft": "Plane-wave PAW DFT in our DFT code, with a cutoff of 570 eV (around which the plane waves fade out), the Γ point alone, Gaussian smearing of 0.02 eV and a dipole correction. Each gas is one molecule in a box, at the same cutoff. Structures were converged on r²SCAN+rVV10's own forces, to 0.03 eV/Å unless a doubt says otherwise, by our optimiser, in which a learned potential only chooses the next point. Each energy is then a single point with a search for lower electronic states, magnetic ones included. The values in HSE06-D3(BJ), rev-vdW-DF2, RPBE and ωB97M-V are such single points on r²SCAN+rVV10's structures, and not those methods' own minima or saddles. RPBE has no dispersion term, so can put a state that dispersion binds, as it does a large adsorbed molecule, far too high.", "search": "Each changed surface was searched with the potential PET-MAD-S 1.6, learned from r²SCAN without spin, with D3(BJ) added, in 432 to 768 relaxations from random starts, short hot dynamics, ligands placed anew and hops of anions. Only forms in which every ligand is whole and bonded to the reacting atom, and no other metal atom has moved by over 1.6 Å, were counted. Those counts include a deeper search, from new starts and with more moves of anions, for the starting surface, the surface with 1 OiPr on its Zr atom and 1 F fewer and the surface without its Zr atom and 4 F. The prepared surface stays the start unless DFT puts another form over 0.1 eV lower. A further search began from a form of the state before that DFT had relaxed. The vacancy was also searched without the limit on moves, which found nothing over 0.1 eV below the given form. More starts were then made from these states' forms and their relatives' (with other ligands, or more or fewer, on this slab or a like one), and most were first relaxed and ranked with a second learned potential. Such a start led DFT to the given form of [the starting surface], [the surface with 1 OiPr on its Zr atom and 1 F fewer] and [the surface without its Zr atom and 4 F]. This record's counts and times leave out that ranking, and the starts that weren't kept. Molecules' shapes and spins were searched with the learned potential OrbMol-v2. DFT relaxed the lowest one or few of each, and its own lowest is given. A lower form may exist."}, "known_errors": ["This sort missed our check against the temperatures at which chlorosilanes and TiCl₄ begin to etch fluoride powders, which tests only an order. Over 17 cases, the energy of an atom's whole removal from one flat face in r²SCAN+rVV10 put 28 of 38 like pairs (74%) in the measured order, where the mark was 75% and chance gives 50%. Those cases rest on seven slabs, and no other ligand or sort of surface was tested.", "A search with twice the effort and another seed led DFT to a form of one of the changed surfaces over 0.1 eV lower in 11 of 46 repeated cases (by up to 1.33 eV). Those repeats were made without any deeper search. On halides, slabs with 1.5 to 2.1 times the atoms changed 12 cases' energies by 0.076 eV on average (2.1% of their mean size), and by at most 0.22. VASP, on the same structures and where it found the same total moments, changed 26 cases' energies by 0.035 eV on average (1.3% of their mean size), and by at most 0.18. A finer k-mesh changed 24 cases' energies by 0.007 eV on average (0.2% of their mean size), and by at most 0.08.", "With two or more ligands on the atom, one search alone can miss a far lower form. ", "Molecules and crystals passed our check of the changes between like cases, against measured or tabulated enthalpies, which include the vibrations that these energies lack. r²SCAN+rVV10's mean errors, with their shares of the enthalpies' mean size, were 0.17 eV (5%) for 19 sublimations of halides, 0.10 eV (9%) for 13 gaseous dimers and adducts, 0.31 eV (33%) for 9 gas reactions that each exchange two to four F for Cl (half of it from InF₃ alone) and 0.33 eV (35%) for 4 reactions that form gaseous acetylacetonates. In the first two groups its values mostly lie above the enthalpies. On r²SCAN+rVV10's structures the four shares were 4, 8, 50 and 52% in HSE06-D3(BJ); 11, 10, 39 and 46% in rev-vdW-DF2; 43, 42, 41 and 53% in RPBE; 4, 5, 35 and 24% in ωB97M-V.", "Energies are electronic ones, extrapolated to no smearing, with no zero-point, thermal or entropy terms and no spin–orbit coupling. They hold for this slab and coverage, and the slab's size wasn't varied for this case.", "These are differences between minima. No barrier was calculated, nor any decomposition of the ligands, and each gas is the one written molecule, though some would condense or form larger ones."], "doubts": ["Some of these results are doubtful; see the notes after them."], "values": [{"quantity": "energy to take up the last ligand from its acid", "definition": "[the starting surface] + iPrOH → [the surface with 1 OiPr on its Zr atom and 1 F fewer] + HF", "eV": {"r²SCAN+rVV10": -0.16, "HSE06-D3(BJ)": -0.15, "rev-vdW-DF2": 0.11, "RPBE": 1.78, "ωB97M-V": -0.3}, "agreement": "The 4 methods with dispersion disagree on the sign, and span 0.41 eV, at least twice the size of r²SCAN+rVV10's value. RPBE, without dispersion, has the opposite sign to r²SCAN+rVV10."}, {"quantity": "energy for the atom to leave with its ligands", "definition": "[the surface with 1 OiPr on its Zr atom and 1 F fewer] → [the surface without its Zr atom and 4 F] + ZrF₃(OiPr)", "eV": {"r²SCAN+rVV10": 3.17, "HSE06-D3(BJ)": 2.9, "rev-vdW-DF2": 2.31, "RPBE": -0.48, "ωB97M-V": 3.33}, "agreement": "The 4 methods with dispersion agree on the sign, and span 1.02 eV, or 32% of r²SCAN+rVV10's value. RPBE, without dispersion, has the opposite sign to r²SCAN+rVV10."}, {"quantity": "energy for the atom to leave as its plain halide", "definition": "[the starting surface] → [the surface without its Zr atom and 4 F] + ZrF₄", "eV": {"r²SCAN+rVV10": 2.66, "HSE06-D3(BJ)": 2.46, "rev-vdW-DF2": 2.09, "RPBE": 0.89, "ωB97M-V": 2.71}, "agreement": "The 4 methods with dispersion agree on the sign, and span 0.62 eV, or 23% of r²SCAN+rVV10's value. RPBE, without dispersion, has the same sign as r²SCAN+rVV10."}, {"quantity": "energy of the whole removal from this site", "definition": "[the starting surface] + iPrOH → [the surface without its Zr atom and 4 F] + ZrF₃(OiPr) + HF", "eV": {"r²SCAN+rVV10": 3.01, "HSE06-D3(BJ)": 2.75, "rev-vdW-DF2": 2.42, "RPBE": 1.3, "ωB97M-V": 3.03}, "agreement": "The 4 methods with dispersion agree on the sign, and span 0.61 eV, or 20% of r²SCAN+rVV10's value. RPBE, without dispersion, has the same sign as r²SCAN+rVV10."}], "notes": ["With 1 OiPr, 1 of the surface's own O has changed site. That state's energy includes this, on which the methods can differ much.", "With 1 OiPr, the Zr atom has moved 6.6 Å from its place in the rebuilt surface."], "states": {"about": "All of these are r²SCAN+rVV10's, unless a key names another method. An atom's number is its place in the cell, and a bonded neighbour is any atom within about 1.3 times the sum of the covalent radii. A slab's gap and edges are those of the whole thin slab at its k-points, surface states and underside included, so they aren't the material's own. Where a molecule has no bound empty level, its LUMO is a state of its box. The dipole is the whole cell's, and is positive where its positive end is on top. Numbers differ from state to state. Positions are those of the reacting atom, its ligands and their bonded neighbours, or of the atoms around a vacancy, with the vacuum along +z.", "each": [{"state": "the starting surface", "formula": "Zr₃₆O₄₈F₄₈", "other_starts_relaxed_by_dft_lie_higher_by_eV": [0.19, 0.33, 0.33, 0.37, 0.37, 0.43, 0.43, 0.85], "bonded_neighbours_Å": {"Zr112": "F128 1.89, F131 1.89, F95 1.90, F124 2.22, F130 2.22, F127 2.24"}, "bonds_that_tie_it_to_the_surface_Å": {"Zr112": [2.22, 2.22, 2.24]}, "bader_charges_e": {"Zr112": 2.82}, "gap_eV": {"r²SCAN+rVV10": 4.6, "HSE06-D3(BJ)": 5.74}, "band_edges_from_the_vacuum_eV": {"r²SCAN+rVV10": {"highest_filled": -9.79, "lowest_empty": -5.18}, "HSE06-D3(BJ)": {"highest_filled": -10.65, "lowest_empty": -4.91}}, "dipole_e_Å": -0.2, "positions_Å": "F95 0.27 -3.77 18.82; Zr112 -0.48 -2.16 18.16; F124 -1.20 -0.70 16.65; F127 0.88 -2.41 16.40; F128 -1.99 -1.82 19.26; F130 -1.85 -3.40 16.92; F131 0.73 -0.84 18.77"}, {"state": "the surface with 1 OiPr on its Zr atom and 1 F fewer", "formula": "Zr₃₆C₃H₇O₄₉F₄₇", "other_starts_relaxed_by_dft_lie_higher_by_eV": [0.33, 0.34, 0.45, 0.5, 0.56, 0.95, 1.11, 1.11, 1.12], "bonded_neighbours_Å": {"Zr111": "F124 1.89, F131 2.03, F127 2.04, F120 2.12, O132 2.04, O108 2.32"}, "bonds_that_tie_it_to_the_surface_Å": {"Zr111": [2.03, 2.04, 2.12, 2.32]}, "ligands'_bonds_to_metal_atoms_Å": ["OiPr: O132–Zr103 2.22, O132–Zr111 2.04"], "rise_from_its_starting_place_Å": -0.85, "bader_charges_e": {"Zr111": 2.78, "O132": -1.21, "sum over the ligands": -0.56}, "gap_eV": {"r²SCAN+rVV10": 4.55, "HSE06-D3(BJ)": 5.64}, "band_edges_from_the_vacuum_eV": {"r²SCAN+rVV10": {"highest_filled": -8.64, "lowest_empty": -4.08}, "HSE06-D3(BJ)": {"highest_filled": -9.46, "lowest_empty": -3.82}}, "dipole_e_Å": 0.6, "positions_Å": "Zr103 -7.40 3.44 14.69; O108 -6.21 1.53 15.04; Zr111 -5.76 1.75 17.31; F120 -4.33 3.04 16.42; F124 -5.43 1.66 19.17; F127 -4.28 0.66 16.44; F131 -7.23 0.35 17.13; O132 -6.98 3.32 16.87; C133 -7.57 4.20 17.93; C134 -6.45 4.80 18.74; C135 -8.55 3.37 18.72; H136 -8.09 4.98 17.39; H137 -5.74 5.33 18.10; H138 -5.93 4.05 19.34; H139 -6.87 5.54 19.43; H140 -9.31 2.94 18.08; H141 -9.05 4.01 19.45; H142 -8.05 2.57 19.28"}, {"state": "iPrOH", "formula": "C₃H₈O", "bonded_neighbours_Å": {"H1": "O2 0.96"}, "bader_charges_e": {"H1": 0.55, "O2": -1.11}}, {"state": "HF", "formula": "HF", "bonded_neighbours_Å": {"H1": "F2 0.92"}, "bader_charges_e": {"H1": 0.72, "F2": -0.72}}, {"state": "the surface without its Zr atom and 4 F", "formula": "Zr₃₅O₄₈F₄₄", "other_starts_relaxed_by_dft_lie_higher_by_eV": [0.06, 0.09, 0.1, 0.12, 0.15, 1.17, 1.21, 1.3, 1.33, 1.37], "bonded_neighbours_Å": {"F123": "Zr105 1.89", "F126": "Zr111 1.89", "F121": "Zr102 1.89", "Zr105": "F123 1.89, F99 2.23, O92 2.12, O109 2.15, O89 2.19, O86 2.23, O79 2.25", "F124": "Zr106 1.90", "Zr112": "F127 1.88, F117 2.12, F100 2.24, F114 2.41, O85 2.06, O109 2.15, O89 2.16", "Zr106": "F124 1.90, F119 2.19, O88 2.11, O108 2.13, O85 2.16, O91 2.25, O80 2.30"}, "gap_eV": {"r²SCAN+rVV10": 4.55, "HSE06-D3(BJ)": 5.69}, "dipole_e_Å": 0.01, "positions_Å": "Zr105 8.45 9.46 14.56; Zr106 14.61 13.20 14.60; Zr112 11.37 10.92 15.24; F121 5.50 10.90 16.69; F123 8.24 9.57 16.44; F124 14.81 12.93 16.47; F126 4.81 7.33 17.01"}, {"state": "ZrF₃(OiPr)", "formula": "ZrC₃H₇OF₃", "bonded_neighbours_Å": {"Zr1": "O5 1.90, F2 1.91, F4 1.91, F3 1.91"}, "bader_charges_e": {"Zr1": 2.71, "F2": -0.71, "F3": -0.71, "F4": -0.71, "O5": -1.23}, "homo_lumo_gap_eV": {"r²SCAN+rVV10": 6.48, "HSE06-D3(BJ)": 7.58}, "positions_Å": "Zr1 11.10 8.76 8.38; F2 11.29 9.81 9.96; F3 12.56 7.53 8.24; F4 11.07 9.91 6.85; O5 9.47 7.79 8.46; C6 8.20 7.16 8.52; C7 7.49 7.36 7.20; C8 7.42 7.70 9.70; H9 8.39 6.09 8.67; H10 7.31 8.42 7.03; H11 8.08 6.97 6.37; H12 6.52 6.84 7.21; H13 7.98 7.57 10.63; H14 6.47 7.19 9.79; H15 7.23 8.77 9.56"}, {"state": "ZrF₄", "formula": "ZrF₄", "bonded_neighbours_Å": {"Zr1": "F5 1.90, F3 1.90, F2 1.90, F4 1.90"}, "bader_charges_e": {"Zr1": 2.75, "F5": -0.69}}]}, "notes_on_the_results": {"doubts": ["In the surface with 1 OiPr on its Zr atom and 1 F fewer, 3 atoms that lay over 6 Å from the site have moved by over 0.9 Å, so its energy includes a wider rearrangement, and may depend on the cell."]}, "run_times": ["r²SCAN+rVV10 relaxation in our DFT code, with the learned potential PET-MAD choosing the steps, 40 runs (127 to 142 atoms): 41 to 286 s each on 16 vCPUs (AMD EPYC, AMD EPYC 9755, Intel Xeon).", "r²SCAN+rVV10 single point in our DFT code, with a search for lower electronic states, 40 runs (127 to 142 atoms): 79 to 359 s each on 16 vCPUs (AMD EPYC, AMD EPYC 9755, Intel Xeon, Intel Xeon Platinum 8488C).", "search for low forms with the learned potential PET-MAD and D3(BJ), 9 runs (127 to 142 atoms): 1,006 to 5,855 s each on 16 vCPUs (AMD EPYC, Intel Xeon).", "search for low forms with the learned potential PET-MAD and D3(BJ), 2 runs (132 atoms): 2,909 to 4,368 s each on 32 vCPUs (AMD EPYC, Intel Xeon).", "rev-vdW-DF2 single point in our DFT code, with a search for lower electronic states, 4 runs (127 to 142 atoms): 92 to 159 s each on 16 vCPUs (AMD EPYC 9755).", "RPBE single point in our DFT code, with a search for lower electronic states, 4 runs (127 to 142 atoms): 79 to 105 s each on 16 vCPUs (AMD EPYC 9755).", "HSE06-D3(BJ) single point in our DFT code, with a search for lower electronic states, 4 runs (127 to 142 atoms): 18 to 21 s each on one H100.", "ωB97M-V single point in our DFT code, with a search for lower electronic states, 4 runs (127 to 142 atoms): 46 to 61 s each on one H100.", "search for a molecule's low forms with the learned potential OrbMol-v2, 4 runs (2 to 15 atoms): 13 to 27 s each on 8 vCPUs (AMD EPYC, Intel Xeon).", "r²SCAN+rVV10 relaxation of a molecule in our DFT code, with the learned potential OrbMol-v2 choosing the steps, 4 runs (2 to 15 atoms): 12 to 35 s each on 16 vCPUs (AMD EPYC).", "r²SCAN+rVV10 single point of a molecule in our DFT code, with a search for lower electronic states, 3 runs (2 to 12 atoms): 32 to 44 s each on 8 vCPUs (AMD EPYC).", "rev-vdW-DF2 single point of a molecule in our DFT code, with a search for lower electronic states, 3 runs (2 to 12 atoms): 18 to 24 s each on 8 vCPUs (AMD EPYC).", "RPBE single point of a molecule in our DFT code, with a search for lower electronic states, 3 runs (2 to 12 atoms): 9 to 14 s each on 8 vCPUs (AMD EPYC).", "HSE06-D3(BJ) single point of a molecule in our DFT code, with a search for lower electronic states, 2 runs (2 to 12 atoms): 19 to 32 s each on 8 vCPUs (AMD EPYC).", "a run of our DFT code that needed more memory (12 atoms): 41 s on 8 vCPUs (AMD EPYC).", "ωB97M-V single point of a molecule in our DFT code, with a search for lower electronic states, 2 runs (5 to 12 atoms): 14 to 16 s each on one H200.", "ωB97M-V single point of a molecule in our DFT code, with a search for lower electronic states (2 atoms): 66 s on 8 vCPUs (AMD EPYC).", "r²SCAN+rVV10 single point of a molecule in our DFT code, with a search for lower electronic states (15 atoms): 55 s on 16 vCPUs (Intel Xeon).", "rev-vdW-DF2 single point of a molecule in our DFT code, with a search for lower electronic states (15 atoms): 45 s on 16 vCPUs (AMD EPYC).", "RPBE single point of a molecule in our DFT code, with a search for lower electronic states (15 atoms): 45 s on 16 vCPUs (Intel Xeon).", "HSE06-D3(BJ) single point of a molecule in our DFT code, with a search for lower electronic states (15 atoms): 65 s on 16 vCPUs (AMD EPYC).", "ωB97M-V single point of a molecule in our DFT code, with a search for lower electronic states (15 atoms): 340 s on 16 vCPUs (Intel Xeon).", "HSE06-D3(BJ) single point of a molecule in our DFT code, with a search for lower electronic states (5 atoms): 12 s on one H200."]}